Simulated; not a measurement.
{"formula": "K2TlLaF8", "space_group": "P2/m", "property": "orbital make-up of the electronic states", "method": {"name": "r²SCAN, with Löwdin's projections of the states", "program": "our DFT code", "known_error": "In our tests on 61 crystals, our DFT code and VASP agreed within 0.05 eV on a centre and 1 point on a share nine times in ten, but another choice of orbitals often changes a share by 10 to 60% of itself, and typically moves a centre by 0.1 eV, or by 0.3 for an early metal's d and 0.7 for a metal's p."}, "notes": ["Our DFT code projects the states on free atoms' orbitals, made orthogonal by Löwdin's method, and our own script averages over energy, so counts and shares are approximate.", "A shell's centre is the mean energy of the middle 80% of its filled states, over all its element's atoms, and its marks are the means around their 10% and 90% points. Its count includes its share of the bonds, so a formally empty shell has one too.", "What a shell has below the lowest energy that is counted, as in the 2s bands of N, O and F, is left out, so its count can be short.", "Energies are from the valence-band top, and states are counted down to −12 eV, or −17 for K 3p and Tl 6s. A shell may have gaps between its marks, so its centre is a mean and needn't be a level. Weight in a distant band can pull a mark far out, and the centre too.", "The shares of the highest filled and the lowest empty state are means over any states that are degenerate with them. Those within 0.3 eV can differ, since a flatter band nearby can outweigh that state.", "The rest of the states lies in shells that aren't named, such as most elements' outer s, or in no orbital, as between the atoms. Most metals' empty p shells aren't projected on, so their neighbours' counts and shares take in part of that weight.", "The d shell of La is wide enough to take in part of the neighbours' states, so its weight in the filled states can be too high.", "The f shell of La is empty in the free atom, so its count is mixed in from other states, and its weight in the filled states depends much on the projection.", "These states are calculated without spin–orbit coupling, which would split Tl 6p.", "The remaining notes are on the crystal's structure and ground state.", "The gap of a halide in r²SCAN is typically 25 to 35% too narrow, by our tests."], "values": {"filled_shells": {"K 3p": {"electrons_per_atom": 6.0, "centre_eV": -9.17, "lower_mark_eV": -9.3, "upper_mark_eV": -9.0}, "Tl 6s": {"electrons_per_atom": 0.7, "centre_eV": -4.25, "lower_mark_eV": -4.6, "upper_mark_eV": -3.8}, "Tl 6p": {"electrons_per_atom": 0.5, "centre_eV": -2.29, "lower_mark_eV": -2.7, "upper_mark_eV": -1.4}, "La 5d": {"electrons_per_atom": 0.9, "centre_eV": -2.14, "lower_mark_eV": -2.7, "upper_mark_eV": -1.3}, "La 4f": {"electrons_per_atom": 0.2, "centre_eV": -1.3, "lower_mark_eV": -2.2, "upper_mark_eV": -0.6}, "F 2p": {"electrons_per_atom": 5.6, "centre_eV": -1.26, "lower_mark_eV": -2.6, "upper_mark_eV": -0.3}}, "shares_within_0.3_eV_of_the_valence_band_top_percent": {"F 2p": 97, "the rest": 2}, "shares_within_0.3_eV_of_the_conduction_band_bottom_percent": {"Tl 6s": 51, "F 2p": 30, "La 5d": 1, "the rest": 17}, "shares_of_the_highest_filled_state_percent": {"F 2p": 100}, "shares_of_the_lowest_empty_state_percent": {"Tl 6s": 47, "F 2p": 27, "La 5d": 1, "the rest": 25}}, "structure": {"cell": {"a": 3.96, "b": 7.904, "c": 6.179, "beta": 90.94}, "sites": [["K", "2i", 0, 0.2382, 0], ["Tl", "1g", 0.5, 0, 0.5], ["La", "1h", 0.5, 0.5, 0.5], ["F", "2m", 0.0157, 0, 0.2977], ["F", "2n", 0.0019, 0.5, 0.7225], ["F", "4o", 0.4906, 0.237, 0.7098]], "relaxed_in": "r²SCAN", "starting_structure": "a calculated one from the Alexandria database"}, "ground_state": {"method": "r²SCAN", "program": "our DFT code", "energy_above_hull_meV_per_atom": 47, "magnetic_order": "none"}, "notes_on_the_results": {"notes": ["The highest energy at which K 3p holds most of the states is −8.97 eV, and the next band begins 0.30 eV above that."]}, "run_times": {"this_property": ["Our DFT code, r²SCAN single point with density of states (12 atoms, 112 k-points, 882-point k-mesh for the density of states): 32 s on 16 vCPUs (Intel Xeon)."]}}